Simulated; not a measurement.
{"formula": "CuV3(PO4)4", "space_group": "Pm", "property": "effective masses", "method": {"name": "r²SCAN+U without spin–orbit coupling or phonons, as the bare bands' conductivity masses, averaged over each edge's carriers at 300 K", "program": "The DFT code and BoltzTraP2 26.3.1"}, "notes": ["A carrier's mass is the harmonic mean over directions.", "The distance to the next band is the least at one k-point, among the states within 0.1 eV of the edge.", "A density-of-states mass is that of one band with both spins which would hold as many carriers.", "The moments are held in their order, which a real crystal may have lost at 300 K. Another order, even of nearly the same energy, can halve or double a heavy mass.", "Values are capped at 50 mₑ. A heavier mass is only rough, and the interpolation's noise can make it far too light.", "These masses can depend strongly on the U, and with the same U two codes differed by a quarter in one of our tests. Real carriers in such a crystal may hop as small polarons, which are left out.", "Coordinates of k are in the reciprocal axes of the conventional cell.", "The remaining notes are on the crystal's structure and ground state.", "r²SCAN binds monovalent Cu in oxides too weakly against divalent Cu and the metal, by about 0.1 eV for each Cu atom in our test against measurement. So it makes Cu₂O unstable against CuO and Cu, though the real one is stable.", "r²SCAN+U can choose the wrong magnetic order, or give one to a crystal that really has none."], "caution": "Some of these results are doubtful; see the notes after them.", "values": {"electron_mass_mₑ": 3.0, "electron_masses_by_direction_mₑ": {"along b": 1.5, "along a": 3.0, "along c": "over 50"}, "electron_density_of_states_mass_mₑ": 3.4, "effective_density_of_conduction_states_at_300_K_per_cm3": 1.5e+20, "conduction_bottom_at": "zone-boundary point k = (0.5, 0.5, −0.5)", "distance_to_the_next_conduction_band_of_its_spin_eV": 0.14, "distance_to_the_conduction_bottom_of_the_other_spin_eV": 1.12, "hole_mass_mₑ": 6.1, "hole_masses_by_direction_mₑ": {"along b": 3.9, "along a": 4.2, "along c": "over 50"}, "hole_density_of_states_mass_mₑ": 4.2, "effective_density_of_valence_states_at_300_K_per_cm3": 2.2e+20, "valence_top_at": "zone-boundary point k = (0, 0.5, 0.5)", "distance_to_the_next_valence_band_of_its_spin_eV": 0.11, "distance_to_the_valence_top_of_the_other_spin_eV": 1.07}, "structure": {"cell": {"a": 4.828, "b": 5.805, "c": 9.818, "beta": 91.42}, "sites": [["Cu", "1a", 0.0121, 0, 0.0007], ["V", "1a", 0.385, 0, 0.5199], ["V", "1b", 0.4734, 0.5, 0.0695], ["V", "1b", 0.8832, 0.5, 0.5561], ["P", "1a", 0.4907, 0, 0.1948], ["P", "1a", 0.8239, 0, 0.6955], ["P", "1b", 0.0287, 0.5, 0.8879], ["P", "1b", 0.3067, 0.5, 0.3803], ["O", "1a", 0.1294, 0, 0.6656], ["O", "1a", 0.1801, 0, 0.1733], ["O", "1a", 0.5649, 0, 0.3454], ["O", "1a", 0.7737, 0, 0.8461], ["O", "1b", 0.062, 0.5, 0.7353], ["O", "1b", 0.2393, 0.5, 0.2278], ["O", "1b", 0.6159, 0.5, 0.4071], ["O", "1b", 0.7226, 0.5, 0.9199], ["O", "2c", 0.1939, 0.3016, 0.9597], ["O", "2c", 0.1621, 0.2949, 0.4543], ["O", "2c", 0.626, 0.2152, 0.125], ["O", "2c", 0.6704, 0.2049, 0.6199]], "relaxed_in": "r²SCAN+U (U = 1 eV on V)", "starting_structure": "a calculated one from the Materials Project"}, "ground_state": {"method": "r²SCAN+U", "program": "dft", "energy_above_hull_meV_per_atom": 38, "magnetic_order": "ferrimagnetic", "kind_of_order_is_decided_in_this_method": false}, "notes_on_the_results": {"notes": ["Electrons, whose edge lies at the zone-boundary point k = (0.5, 0.5, −0.5): 1.48 mₑ along b, 3.03 along a and 240 along c, with a harmonic mean of 2.97. Their density-of-states mass, that of one band with both spins which would hold as many carriers as all their valleys do, is 3.35 mₑ. At the edge's own wavevector, the next band of its spin lies 0.61 eV higher. Among the states within 0.1 eV of the edge, that vertical distance falls to about 0.14 eV. The other spin's edge lies about 1.12 eV higher.", "Holes, whose edge lies at the zone-boundary point k = (0, 0.5, 0.5): 3.91 mₑ along b, 4.24 along a and over 550 along c, with a harmonic mean of 6.08. Their density-of-states mass, that of one band with both spins which would hold as many carriers as all their valleys do, is 4.21 mₑ. At the edge's own wavevector, the next band of its spin lies 0.12 eV lower. Among the states within 0.1 eV of the edge, that vertical distance falls to about 0.11 eV. The other spin's edge lies about 1.07 eV lower.", "The gap of these bands, 0.30 eV, is well under HSE06's, 1.60, but HSE06 can overstate the gaps of such compounds, so either may be the nearer.", "The real crystal may be a metal, without these band edges.", "The remaining notes are on the crystal's structure and ground state.", "The magnetic order is undecided, since the lowest states are too close to rank with confidence.", "The gap depends on the order: in r²SCAN+U and on the same k-points, another state, with a net moment of 6.0 μB per formula unit, has a gap that is 0.08 eV wider.", "The crystal has moments on Cu, which has no U, and in our tests on such compounds the gap in r²SCAN+U was typically a third of HSE06's."], "on_the_method": {"known_error": "We have no test on magnets or on bands as narrow as its holes', whose masses depend strongly on the functional and the U, and whose real carriers often hop as small polarons."}}, "run_times": {"this_property": ["r²SCAN+U single point with band energies, 5 runs (24 atoms, 168 k-points, spin-polarised): from 56 s (bands at 57 k-points) to 1.9 min (bands at 320 k-points) on 16 vCPUs (AMD EPYC), summing to 7.5 min.", "BoltzTraP2, band interpolation and Boltzmann transport (24 atoms, 4 bands, 568 irreducible k-points): 5 s on 4 vCPUs (AMD EPYC).", "Together these used 2.0 vCPU-hours."]}}